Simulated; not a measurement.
{"formula": "Ba2YInSe5", "space_group": "Cmc2_1", "property": "the gap and the moments in a hybrid functional", "method": {"name": "a hybrid functional, starting from the crystal as relaxed in r²SCAN+rVV10", "program": "dft", "settings": {"hybrid": "PBE0"}, "run_in": "PBE0", "as_run": ["The DFT code calculated the crystal as relaxed in r²SCAN+rVV10, with no atom moved, in PBE0, which has 25% exact exchange at every range, with the rest of exchange and correlation from PBE."], "in_general": "Bands and any moments are made self-consistent in the hybrid from the ground state's magnetic order, with atoms held and without spin–orbit coupling. The less a crystal screens, the more exact exchange it needs. In our tests against 125 nonmagnetic solids' measured gaps, HSE06 was mostly nearer where PBE0 gave under 5 eV, which averaged 0.5 too wide. PBE0 was nearer above. Beyond 6.5 eV both fell short. The DFT code gives the levels and the moments, and our own scripts find the band edges among them."}, "notes": ["The DFT code calculated the crystal as relaxed in r²SCAN+rVV10, with no atom moved, in PBE0, which has 25% exact exchange at every range, with the rest of exchange and correlation from PBE."], "values": {"band_gap_by_PBE0_in_eV": 2.69}, "structure": {"cell": {"a": 4.27, "b": 18.811, "c": 13.322}, "sites": [["Ba", "4a", 0, 0.1172, 0], ["Ba", "4a", 0, 0.1325, 0.3679], ["Y", "4a", 0, 0.2107, 0.6639], ["In", "4a", 0, 0.4482, 0.2449], ["Se", "4a", 0, 0.05, 0.6314], ["Se", "4a", 0, 0.291, 0.0238], ["Se", "4a", 0, 0.3129, 0.3127], ["Se", "4a", 0, 0.3568, 0.6813], ["Se", "4a", 0, 0.4948, 0.9163]], "relaxed_in": "r²SCAN+rVV10", "starting_structure": "a measured one from the Crystallography Open Database"}, "notes_on_the_results": {"notes": ["Band gap (PBE0): 2.69 eV, direct, at Γ. r²SCAN+rVV10's own gap is 1.58 eV, and direct."]}, "run_times": {"this_calculation": ["PBE0 single point with band energies (18 atoms, 20 k-points, bands at 2 k-points): 43 s on 32 vCPUs (AMD EPYC)."]}}